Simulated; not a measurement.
{"formula": "Ba2Mg2Sb2O", "space_group": "P6_3/mmc", "property": "Bader charges", "method": {"name": "r²SCAN+rVV10, with Bader's analysis of the density", "program": "our DFT code", "known_error": "In our tests on over 100 crystals, our DFT code's and VASP's mean charges of an element differed by 0.01 e in the median, and by about 0.3 e at most, in perchlorates, where our DFT code's match a calculation with all the electrons."}, "notes": ["Sites are numbered by element in the order of the structure's list, and are given only where an element's atoms differ by 0.05 e or more.", "A Bader charge is not an oxidation state: in a salt it's usually smaller, and in an alloy it also counts how the atoms share the space.", "Our own script averages the atoms' charges, and gives any maximum of the density on a bond between two like atoms of a non-metal or metalloid to those atoms.", "The values leave out spin–orbit coupling.", "The remaining notes are on the crystal's structure and ground state.", "Without spin–orbit coupling, a narrow gap in r²SCAN+rVV10 of a compound of Sb, Te, Hg or Tl can be too wide as well as too narrow.", "With spin–orbit coupling a gap in r²SCAN+rVV10 is usually too narrow, so it needn't be nearer the real one than the gap without."], "structure": {"cell": {"a": 4.773, "c": 20.07}, "sites": [["Ba", "2a", 0, 0, 0], ["Ba", "2b", 0, 0, 0.25], ["Mg", "4f", "1/3", "2/3", 0.1523], ["Sb", "4f", "1/3", "2/3", 0.6116], ["O", "2c", "1/3", "2/3", 0.25]], "relaxed_in": "r²SCAN+rVV10", "starting_structure": "a calculated one from the Open Quantum Materials Database"}, "values": {"mean_charges_e": {"Ba": 1.36, "Mg": 1.58, "Sb": -2.12, "O": -1.65}, "charges_of_unlike_sites_e": {"Ba1": 1.33, "Ba2": 1.39}, "mean_basin_volumes_Å3": {"Ba": 28.4, "Mg": 7.0, "Sb": 54.7, "O": 17.8}}, "ground_state": {"method": "r²SCAN+rVV10", "program": "our DFT code", "energy_above_hull_meV_per_atom": 78, "magnetic_order": "none"}, "run_times": {"this_property": ["Our DFT code, r²SCAN+rVV10 single point with Bader charges (14 atoms, 128 k-points): 28 s on 4 vCPUs (AMD EPYC)."]}}